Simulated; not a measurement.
{"formula": "NdCu3Fe4O12", "space_group": "Im-3", "property": "band gap", "method": {"name": "HSE06, without phonons or spin–orbit coupling", "program": "our DFT code", "known_error": "In our tests on 44 magnetic insulators of 3d metals, HSE06 missed the measured gap, mostly an edge of absorption, by 0.7 eV on average, and was usually too wide."}, "notes": ["Whether the gap is direct is judged in the zone of the magnetic cell, which is twice as large as the crystal's primitive cell and folds its bands.", "Real 4f levels can lie within the gap, and absorb light below it.", "The remaining notes are on the crystal's structure and ground state.", "The measured crystal that matches it was made under high pressure, and may be only metastable at normal pressure.", "Nd is calculated as trivalent, with its 4f electrons held in the core, so their moment and levels are left out. Its PAW file is pslibrary's, regenerated with an added f projector that was set by agreement with VASP.", "r²SCAN+U can choose the wrong magnetic order, or give one to a crystal that really has none."], "structure": {"cell": {"a": 7.401}, "sites": [["Nd", "2a", 0, 0, 0], ["Cu", "6b", 0, 0.5, 0.5], ["Fe", "8c", 0.25, 0.25, 0.25], ["O", "24g", 0, 0.1664, 0.3112]], "relaxed_in": "r²SCAN+U (U = 2.5 eV on Fe)", "starting_structure": "a measured one from the Crystallography Open Database"}, "values": {"band_gap_eV": 2.11, "gap_type": "direct", "least_direct_gap_eV": 2.11, "sizes_of_the_largest_moments_within_atomic_spheres_μB": {"Fe": 3.98}}, "ground_state": {"method": "r²SCAN+U", "program": "our DFT code", "energy_above_hull_meV_per_atom": 0, "band_gap_eV": 1.02, "magnetic_order_without_4f_moments": "antiferromagnetic"}, "run_times": {"this_property": ["Our DFT code, HSE06 single point with band energies (40 atoms, 3×3×3 k-mesh, bands at 4 k-points, spin-polarised): 6.1 min on 32 vCPUs (AMD EPYC)."]}}